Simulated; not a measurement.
{"formula": "LaSn2Bi2", "space_group": "Cmcm", "property": "optical response and colour of a metal", "method": {"name": "r²SCAN+rVV10", "program": "dft", "known_error": "In our tests on 21 metals, its reflectance near 633 nm missed the measured one by 4 percentage points in the median, but by 19 to 28 in copper, TiN and AuAl₂, and in an earlier test by 38 in VN."}, "notes": ["The spectrum is that of independent particles, without local fields or spin–orbit coupling. The free electrons' damping isn't calculated, but taken as 0.1 eV. The transitions between bands are smeared by 0.1 eV, and their lifetimes, which would smooth peaks and dips, are left out.", "A reflectance is a flat surface's at normal incidence, and the colour is that of its mirror reflection in daylight. They and ε are means over polarisations. The film is free-standing and has that mean ε, and the sunlight is AM1.5G. The sphere is far smaller than the wavelength, and a value for a range is a mean over photon energy.", "r²SCAN+rVV10 misplaces the f levels of La, so the transitions from or to them are unreliable.", "The lowest plasmon is taken as the first energy at which ε₁ rises through zero with an ε₂ under 2, or under 5 if that zero is sharp. The strongest peak of energy loss can lie far higher. Over 8 eV ε₁ often grazes zero, so the plasmon can be many eV wide, and another zero could have counted. Its energy hasn't been tested against measurement."], "values": {"unscreened_plasma_energy_of_free_electrons_eV": 5.03, "least_unscreened_plasma_energy_over_polarisations_eV": 3.87, "polarisation_of_plasmon_and_onset": "along c", "lowest_plasmon_eV": 13.81, "interband_onset_eV": null, "reflectance_percent": {"450 nm": 68, "550 nm": 69, "633 nm": 73, "650 nm": 73}, "permittivity_at_633_nm": {"ε1": -19, "ε2": 27}, "interband_ε2": {"0.5 eV": 126, "0.75 eV": 73, "1 eV": 56, "1.25 eV": 45, "1.5 eV": 38, "2 eV": 25, "3 eV": 14, "5 eV": 5.3}, "plasmonic_quality_−ε1/ε2_at_633_nm": 0.69, "colour_CIELAB": {"L*": 87, "a*": 2, "b*": 2, "C*": 3}, "sunlight_absorbed_by_an_opaque_piece_percent": 27, "daylight_through_a_10_nm_film_percent": 17, "width_of_hyperbolic_range_eV": 0.0, "absorption_of_a_small_sphere_in_water_um2_per_um3": {"400 to 700 nm": 12, "700 to 1350 nm": 2.7}, "mean_interband_ε2_from_800_to_2500_nm": 62}, "structure": {"cell": {"a": 4.444, "b": 27.049, "c": 4.911}, "sites": [["La", "4c", 0, 0.1502, 0.25], ["Sn", "4c", 0, 0.5408, 0.25], ["Sn", "4c", 0, 0.9486, 0.25], ["Bi", "4c", 0, 0.3605, 0.25], ["Bi", "4c", 0, 0.7513, 0.25]], "relaxed_in": "r²SCAN+rVV10", "starting_structure": "a calculated one from the Alexandria database"}, "ground_state": {"method": "r²SCAN+rVV10", "program": "dft", "energy_above_hull_meV_per_atom": 90, "magnetic_order": "none"}, "notes_on_the_results": {"notes": ["The free electrons' plasma energy is 5.03 eV (5.4 along a, 3.9 along b and 5.7 along c). The plasmon is given for light polarised along c, where the crystal conducts best. With the transitions between bands, the lowest plasmon lies at 13.81 eV, where that polarisation's ε₁ rises through zero and ε₂, with the free electrons' part, is 0.40.", "For light polarised along c, the ε₂ of the transitions between bands is already over 1 at 0.3 eV, the lowest energy that is looked at, so no onset is given. A clear window, in which it stays under 1 just above the plasmon, is looked for only where the plasmon lies under 5 eV.", "At 633 nm, depending on the polarisation, it reflects 73% along a, 72% along b and 75% along c, a contrast of 3 points.", "The absorption of a small sphere of it in water has no strong, clear peak between 0.5 and 5 eV, but rises to 86 μm² per μm³ by 5 eV. The sphere's plasmon needs ε₁ near −3.5 and a small ε₂.", "From 0.80 eV to 1.01 eV, ε₁ is negative for one polarisation and positive for another. But to count as hyperbolic it has to be larger in size than ε₂ in both, and no such range is 0.05 eV wide. Within that stretch it comes nearest at 0.92 eV, where ε is −61 + 64i along a, 3.5 + 65i along b and −44 + 56i along c."]}, "run_times": {"this_property": ["r²SCAN+rVV10 single point with independent-particle optics (10 atoms, 200 k-points, 176 bands, k·p interpolation between the k-points): 4.0 min on 4 vCPUs (AMD EPYC)."]}}